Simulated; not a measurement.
{"formula": "YCoSn2", "space_group": "Cmcm", "property": "electric field gradients and quadrupole couplings", "method": {"name": "r²SCAN", "program": "dft", "known_error": "In our tests on 74 crystals, none a known magnet or with a U, 83 quadrupole couplings lay typically 10% from the measured ones, but small ones can be far off, and in four salts with nearly degenerate d orbitals Fe's Mössbauer splittings were mostly 1.6 to 3 times too large."}, "notes": ["The gradients are for atoms at rest. Vzz is the tensor's principal value of largest size. A coupling is the size of eQVzz/h, for the isotope's tabulated quadrupole moment Q (Stone, IAEA, INDC(NDS)-0833, 2021).", "Spin–orbit coupling is left out, which can move the gradients at and beside Sn. In our tests it moved some heavy elements' by next to nothing, and Bi's in Bi₂Se₃ by over half.", "The gradients are those of the magnetic state, whose order, uneven filling of the orbitals or slight distortion can give a site a gradient or an asymmetry that the structure's symmetry forbids. Where it makes a site's atoms differ, the largest is given. An NQR line leaves out the hyperfine field of that order, which would split it.", "The remaining notes are on the crystal's structure and ground state.", "r²SCAN puts the magnetic metals Cr, Fe and Co too low in energy beside many of their compounds, so one that has been made can seem unstable, most of all where that element is among its competing phases.", "r²SCAN can give a metal moments that are too large, or that the real one lacks, and can choose the wrong order."], "caution": "Some of these results are doubtful; see the notes after them.", "values": {"sites": {"Y": {"Vzz_1e21_V_per_m2": -3.68, "asymmetry": 0.76}, "Co": {"Vzz_1e21_V_per_m2": 4.87, "asymmetry": 1.0, "isotope": "59Co", "quadrupole_coupling_size_MHz": 49.4, "highest_NQR_line_MHz": 9.47}, "Sn": {"Vzz_1e21_V_per_m2": 15.1, "asymmetry": 0.48}}}, "structure": {"cell": {"a": 4.221, "b": 10.814, "c": 7.262}, "sites": [["Y", "4c", 0, 0.0683, 0.25], ["Co", "4c", 0, 0.7932, 0.25], ["Sn", "8f", 0, 0.356, 0.047]], "relaxed_in": "r²SCAN", "starting_structure": "a calculated one from the Alexandria database"}, "ground_state": {"method": "r²SCAN", "program": "dft", "energy_above_hull_meV_per_atom": 77, "magnetic_order": "antiferromagnetic"}, "notes_on_the_results": {"notes": ["By Löwdin's projections, Co's d orbitals hold 8.02 electrons, and dxy + dx²−y² − (dxz + dyz)/2 − dz² is +0.15, with z along the axis of Vzz. These counts move charge from anions to cations, so they compare only between sites with like neighbours, and to about 0.03 electron. A positive imbalance makes Vzz more positive, but uneven p orbitals, which aren't counted, often outweigh it.", "At Y and Sn, a coarser mesh of k-points may change the gradient by up to a quarter, or by 0.04 × 10²¹ V/m² where it is small.", "Where the asymmetry is near 1, Vzz's sign and axis say little.", "The remaining notes are on the crystal's structure and ground state.", "Learned potentials relaxed some other structures of this formula and put them higher, and DFT didn't calculate them, so one may still be lower."]}, "run_times": {"this_property": ["r²SCAN single point with electric field gradients, 2 runs (16 atoms, spin-polarised): 2.6 min (288 k-points) and 6.1 min (616 k-points) on 16 vCPUs (AMD EPYC).", "r²SCAN single point (16 atoms, 288 k-points, spin-polarised): 3.2 min on 16 vCPUs (AMD EPYC).", "Together these used 3.2 vCPU-hours."]}}